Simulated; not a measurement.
{"formula": "CrPd3H", "space_group": "Pm-3m", "property": "optical response and colour of a metal", "method": {"name": "r²SCAN", "program": "dft", "known_error": "In our tests on 21 metals, its reflectance near 633 nm missed the measured one by 4 percentage points in the median, but by 19 to 28 in copper, TiN and AuAl₂, and in an earlier test by 38 in VN."}, "notes": ["The spectrum is that of independent particles, without local fields or spin–orbit coupling. The free electrons' damping isn't calculated, but taken as 0.1 eV. The transitions between bands are smeared by 0.1 eV, and their lifetimes, which would smooth peaks and dips, are left out.", "A reflectance is a flat surface's at normal incidence, and the colour is that of its mirror reflection in daylight. They and ε are means over polarisations. The film is free-standing and has that mean ε, and the sunlight is AM1.5G. The sphere is far smaller than the wavelength, and a value for a range is a mean over photon energy. The dip is the lowest clear local minimum from 390 to 750 nm, and its place is only rough.", "These are the figures of the magnetic order that is given, and can change much with that order. The plasma energy and colour can be far off if the moments are false.", "The lowest plasmon is taken as the first energy at which ε₁ rises through zero with an ε₂ under 2, or under 5 if that zero is sharp. The strongest peak of energy loss can lie far higher. Over 8 eV ε₁ often grazes zero, so the plasmon can be many eV wide, and another zero could have counted. Its energy hasn't been tested against measurement.", "The remaining notes are on the crystal's structure and ground state.", "r²SCAN can give a metal moments that are too large, or that the real one lacks, and can choose the wrong order."], "structure": {"cell": {"a": 3.959}, "sites": [["Cr", "1a", 0, 0, 0], ["Pd", "3c", 0, 0.5, 0.5], ["H", "1b", 0.5, 0.5, 0.5]], "relaxed_in": "r²SCAN", "starting_structure": "a calculated one from the Alexandria database"}, "values": {"unscreened_plasma_energy_of_free_electrons_eV": 4.25, "lowest_plasmon_eV": 20.41, "interband_onset_eV": null, "reflectance_percent": {"450 nm": 42, "550 nm": 42, "633 nm": 52, "650 nm": 54}, "permittivity_at_633_nm": {"ε1": -3.8, "ε2": 11}, "dip_in_reflectance": {"wavelength_nm": 450, "reflectance_percent": 42}, "interband_ε2": {"0.5 eV": 117, "0.75 eV": 51, "1 eV": 20, "1.25 eV": 18, "1.5 eV": 17, "2 eV": 11, "3 eV": 16, "5 eV": 8.7}, "plasmonic_quality_−ε1/ε2_at_633_nm": 0.34, "colour_CIELAB": {"L*": 73, "a*": 5, "b*": 1, "C*": 5}, "sunlight_absorbed_by_an_opaque_piece_percent": 38, "daylight_through_a_10_nm_film_percent": 38, "absorption_of_a_small_sphere_in_water_um2_per_um3": {"400 to 700 nm": 19, "700 to 1350 nm": 6.3}, "mean_interband_ε2_from_800_to_2500_nm": 38}, "ground_state": {"method": "r²SCAN", "program": "dft", "energy_above_hull_meV_per_atom": 0, "magnetic_order": "antiferromagnetic"}, "notes_on_the_results": {"notes": ["The mean ε₁ first rises through zero at 2.21 eV, but with an ε₂ of 11 that is too damped to count as a plasmon. The lowest zero that is sharp, or has little loss, is the plasmon at 20.41 eV.", "Up to 8 eV, the mean ε₂ of the transitions between bands has local peaks of 16 at 3.0 eV and 9.5 at 4.9 eV. It is already over 1 at 0.3 eV, the lowest energy that is looked at, so no onset is given. A clear window, in which it stays under 1 just above the plasmon, is looked for only where the plasmon lies under 5 eV.", "Between 0.5 and 5 eV, a small sphere of it in water absorbs with its most prominent peak at 4.16 eV, where its cross-section for each volume is 58 μm² per μm³ and ε is −0.87 + 6.7i. The sphere's plasmon needs ε₁ near −3.5 and a small ε₂."]}, "run_times": {"this_property": ["r²SCAN single point with independent-particle optics (10 atoms, 9×9×9 k-mesh, 150 bands, k·p interpolation between the k-points, spin-polarised): 2.9 min on 4 vCPUs (Intel Xeon)."]}}